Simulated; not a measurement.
{"formula": "LuFe2", "space_group": "Fd-3m", "property": "relaxed structure and ground state", "method": {"name": "r²SCAN+D3", "program": "dft", "in_general": "The crystal is relaxed with density functional theory in a plane-wave PAW code, using r²SCAN+D3, with spin. That is r²SCAN, a meta-GGA functional, with the D3(BJ) correction for dispersion forces. DFT starts from a learned potential's guess (PET-MAD or PET-OMat) where that lies near the starting structure, and from the starting structure too where the guess goes far. A few collinear magnetic orders are tried wherever a moment survives, and the relaxation keeps the starting symmetry unless such an order lowers it. All this is at 0 K, for perfectly ordered crystals, without zero-point energy, spin–orbit coupling or a Hubbard U. D3 adds an attraction between pairs of atoms, whose strength goes by their elements and their numbers of neighbours. It is used with Becke–Johnson damping and without its three-body term. D4 has one, but its pair terms differ too, since they depend on charges and have other fitted numbers. In the binding between layers, chains or molecules, that difference outweighed the triples in about half of 38 crystals that we compared. For some elements the pairs' strength can change abruptly with the number of neighbours, which put steps of up to 75 meV per atom in the energies of their measured crystals as we scaled the cells. Such steps turned up with Cr, Mn, Fe, Co, Ni, Ge, Mo, Tc, Ru, Pd, In, Sn, W, Re, Tl and Pb, though seldom with some of them.", "caveats": ["In our tests, without D3, r²SCAN made most magnetic metals' net moments too large, a few by over half. A weak moment can be several times too large, and even a large one may not be real.", "r²SCAN puts the magnetic metals Cr, Fe and Co too low in energy beside many of their compounds, so one that has been made can seem unstable, most of all where that element is among its competing phases. In our tests, the formation energies of CoSb, Co₂P, Zr₂Co, HfCo₂, FeGe, FeSi and Cr₃Si lay about 0.1 to 0.2 eV per atom above measured ones, but those of Pt's alloys with Cr or Fe (CrPt₃, FePt, FePt₃ and Fe₃Pt) lay about as far below."]}, "notes": ["r²SCAN puts the magnetic metals Cr, Fe and Co too low in energy beside many of their compounds, so one that has been made can seem unstable, most of all where that element is among its competing phases. In our tests, the formation energies of CoSb, Co₂P, Zr₂Co, HfCo₂, FeGe, FeSi and Cr₃Si lay about 0.1 to 0.2 eV per atom above measured ones, but those of Pt's alloys with Cr or Fe (CrPt₃, FePt, FePt₃ and Fe₃Pt) lay about as far below.", "In our tests, without D3, r²SCAN made most magnetic metals' net moments too large, a few by over half. A weak moment can be several times too large, and even a large one may not be real.", "The dispersion term of r²SCAN+D3 can change abruptly with an atom's number of neighbours. As we scaled measured crystals' cells, this put steps of up to 43 meV per atom in the energies of some with Fe. We didn't check this crystal or its elements' references for such a step. One could make its cell and energy wrong."], "values": {"volume_Å3_per_atom": 15.37, "density_g_per_cm3": 10.32, "formation_energy_eV_per_atom": -0.069, "band_gap_eV": 0.0, "magnetic_order": "ferromagnetic", "net_spin_moment_μB_per_formula_unit": 3.69, "largest_atomic_spin_moment_μB": 2.47}, "structure": {"origin_choice": 2, "cell": {"a": 7.172}, "sites": [["Lu", "8a", 0.125, 0.125, 0.125], ["Fe", "16d", 0.5, 0.5, 0.5]], "relaxed_in": "r²SCAN+D3", "starting_structure": "a calculated one from the Materials Project", "before_relaxation": {"space_group": "Fd-3m", "origin_choice": 2, "cell": {"a": 7.204}, "sites": [["Lu", "8a", 0.125, 0.125, 0.125], ["Fe", "16d", 0.5, 0.5, 0.5]]}}, "notes_on_the_results": {"notes": ["Relaxed LuFe₂: space group Fd-3m, 6 atoms in the primitive cell, 15.37 Å³ per atom, 10.32 g/cm³", "Neighbours: Lu has 12 Fe at 2.97 Å and 4 Lu at 3.11 Å. Fe has 6 Fe at 2.54 Å and 6 Lu at 2.97 Å [icosahedron].", "Formation energy: −0.069 eV per atom, from hcp Lu (space group P6_3/mmc, ferromagnetic in r²SCAN+D3, unlike the real metal; the moments lower it by about 25 meV per atom) and ferromagnetic bcc Fe (space group Im-3m).", "Magnetism: ferromagnetic, with a net moment of 3.69 μB per formula unit (μ₀M = 0.932 T). The moments within atomic spheres, whose radii are about 0.4 of each atom's shortest bond and so grow with it, are Lu −0.46, Fe 2.47 μB. The opposed moments on Lu are too small to count in the order's name, and over 0.5 μB they would make it ferrimagnetic.", "This is the lowest state found from seven collinear starts. On the structure relaxed from parallel spins, rougher runs with fewer k-points give the states these energies in meV per Fe, by the share of Fe–Fe pairs that are opposed: parallel, 0; 1/4 at 2.54 Å and half at 4.39 Å, +115; 1/3 at 2.54 Å and 2/3 at 4.39 Å, +150; 2/3 at 2.54 Å and 1/3 at 4.39 Å, +300. With each relaxed and with the full k-points, the best other state lies 86 meV per Fe higher. The list leaves out further states, from +309 up.", "Band gap (r²SCAN+D3): none, so it is a metal. The density of states at the Fermi level, averaged over about 0.1 eV, is 1.00 per eV per atom. Its spin polarisation is 72%, in favour of the minority spin."]}, "run_times": {"this_calculation": ["r²SCAN+D3 single point, 2 runs (6 atoms, spin-polarised): 5 s (5×5×5 k-mesh) and 17 s (7×7×7 k-mesh, light settings) on 4 vCPUs.", "r²SCAN+D3 relaxation (6 atoms, 432 k-points, spin-polarised, 5 steps): 11 s on 4 vCPUs (AMD EPYC).", "r²SCAN+D3 relaxation, 2 runs (12 atoms, spin-polarised): 20 s (216 k-points, 6 steps) and 30 s (242 k-points, 7 steps) on 16 vCPUs (AMD EPYC).", "r²SCAN+D3 single point, 9 runs: from 4 s (6 atoms, 7×7×7 k-mesh, light settings) to 37 s (12 atoms, 216 k-points, spin-polarised, light settings) on 4 vCPUs, summing to 2.2 min.", "r²SCAN+D3 single point (12 atoms, 500 k-points, spin-polarised): 17 s on 16 vCPUs (AMD EPYC).", "r²SCAN+D3 single point with band energies (6 atoms, 1,024 k-points, bands at 96 k-points, spin-polarised): 12 s on 4 vCPUs (AMD EPYC).", "s-dftd3, D3 dispersion energies at several volumes (6 atoms): 2 s on 4 vCPUs (Intel Xeon).", "Together these used 30 vCPU-minutes."]}}